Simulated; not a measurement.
{"formula": "SrCa2O3", "space_group": "P-3m1", "property": "electronic permittivity and Born charges", "method": {"name": "HSE06 perturbation theory, with the ions held, on the structure from r²SCAN", "program": "dft", "known_error": "In our tests of HSE06 on 19 crystals without moments, the electronic permittivity was typically 2% from the measured one, and at worst 35% too low."}, "notes": ["The indices and the reflectance, at normal incidence, hold well below the gap and above the vibrations, and the polarisability is by Clausius and Mossotti's relation. A single permittivity is a mean over directions, and the single index and the reflectance follow from the mean electronic permittivity. The principal indices are listed lowest first, and the birefringence is their spread.", "Tensors have x along a and y in the plane of a and b, and a Born tensor is that of the atom at its site's listed position, with a row for each direction of the field. An element's sites are numbered in the structure's order.", "The structure's stability wasn't tested in HSE06.", "The remaining notes are on the crystal's structure and ground state.", "The gap in r²SCAN is typically 20 to 30% too narrow, by our tests."], "structure": {"cell": {"a": 3.474, "c": 8.536}, "sites": [["Sr", "1a", 0, 0, 0], ["Ca", "2d", "1/3", "2/3", 0.3401], ["O", "1b", 0, 0, 0.5], ["O", "2d", "1/3", "2/3", 0.8198]], "relaxed_in": "r²SCAN", "starting_structure": "a calculated one from the Open Quantum Materials Database"}, "values": {"electronic_permittivity": 3.37, "refractive_index": 1.83, "principal_refractive_indices": [1.834, 1.834, 1.835], "birefringence": 0.001, "reflectance_below_the_gap": 0.087, "electronic_polarisability_Å3_per_formula_unit": 9.39, "electronic_permittivity_tensor": [[3.36, 0, 0], [0, 3.36, 0], [0, 0, 3.37]], "born_charges_e": [{"site": "Sr", "mean": 2.41, "tensor": [[2.39, 0, 0], [0, 2.39, 0], [0, 0, 2.45]]}, {"site": "Ca", "mean": 2.31, "tensor": [[2.31, 0, 0], [0, 2.31, 0], [0, 0, 2.3]]}, {"site": "O1", "mean": -2.31, "tensor": [[-2.32, 0, 0], [0, -2.32, 0], [0, 0, -2.31]]}, {"site": "O2", "mean": -2.36, "tensor": [[-2.35, 0, 0], [0, -2.35, 0], [0, 0, -2.37]]}]}, "ground_state": {"method": "r²SCAN", "program": "dft", "energy_above_hull_meV_per_atom": 25, "magnetic_order": "none"}, "run_times": {"this_property": ["HSE06 single point (6 atoms, 36 k-points): 7 s on 16 vCPUs (Intel Xeon).", "HSE06 DFPT permittivity and Born charges with their ground state (6 atoms, 36 k-points): 49 s on 16 vCPUs (AMD EPYC).", "HSE06 DFPT permittivity and Born charges with their ground state (6 atoms, 144 k-points, 192-point k-mesh for the field's response in a reduced basis, 1,120-point k-mesh for the sum of the electric susceptibility, 4×4×4 k-mesh for the exact exchange in that response): 10 min on 32 vCPUs (AMD EPYC).", "Together these used 5.6 vCPU-hours."]}}